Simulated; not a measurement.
{"property": "binding energies and charge levels of a defect pair", "host": "bixbyite In₂O₃", "formula": "In2O3", "space_group": "Ia-3", "defect": "Mg on a site of In next to a vacancy of In", "symbol": "Mg_In–v_In", "method": "The defects' values and the gaps are calculated by DFT, and not measured. The main ones are the hybrid HSE06's, with PBE0's and r²SCAN's beside them where those were obtained. The program is the DFT code (and for some runs version 0.2.0), a plane-wave PAW code, at 420 eV, with one mean-value k-point in each supercell. In every functional the cell is held at r²SCAN's lattice, and the host's sites and the distances between them are r²SCAN's. At each charge r²SCAN relaxed many starts in the small cell (sites, bonds made or broken, spins and random moves), and the best of those in the main cell. HSE06 then relaxed the best few at the charges that might be stable, with further starts where a carrier might settle on one atom. PBE0, whose gap is wider, relaxed HSE06's lowest states again. Charged cells have Kumagai and Oba's correction (Phys. Rev. B 89, 195205), by our own code, with the static permittivity. Band edges are the perfect crystal's in the same functional, a hybrid's from a coarse mesh plus r²SCAN's change to a fine one, and they aren't shifted to the measured gap. As a check of the size, r²SCAN's lowest structures were relaxed again in the large cell. There is no spin–orbit coupling, dispersion term or vibrational energy. Each run's spin is collinear and fixed. Open shells with no net spin were tried only on dangling bonds in a covalent crystal, or where some moments had turned over by themselves. Holes on separate anions were mostly tried only with parallel spins, so their net spin is undecided.", "known_error": "Against 60 measured levels of pairs, most of them in Si and none a deep one in an oxide, this method's HSE06 missed by 0.09 eV on average and by at most 0.42, so close levels or spins may be in the wrong order, and 14 of the 60 came out metastable or at or beyond a band's edge. Against 18 measured binding energies HSE06 missed by 0.21 eV on average and by at most 0.74, nearly always binding too strongly. Other functionals' values weren't checked against measurements. Levels in wide-gap oxides and nitrides are probably less sure, since they move with the share of exact exchange. The large cell moved about 95% of r²SCAN's levels and bindings by 0.09 eV or less, though it tends to move a layered host's further. Searching 61 defects again, with three times the random moves, found a lower state in HSE06 for 5 of them, by 0.2 to 0.5 eV, and at 7 of 183 stable charges.", "definitions": "The two parts are nearest neighbours of their kinds of site, and an interstitial lies beside its partner or on an atom beside it. A binding energy is the separate parts' energy less the pair's, so it's positive where they attract. At a fixed charge the parts share it in the cheapest way that their counted states allow, which may leave a hole (h⁺) or an electron (e⁻) to the crystal. At a given Fermi level each has its own stable charge, and electrons come and go at that level. A neutral defect is the lowest of its neutral state and its charged ones with their carriers given to the crystal, at the band's edge or self-trapped. Each charge has the lowest sites, shape and spin that were found for it, so a level may join states on unlike sites. Levels are thermodynamic. Stable charges, structures and unlabelled values are HSE06's. A level at or just beyond an edge is of a localised state, and may lie inside the real gap, above all where HSE06's is too narrow. Another functional's values are for the same charges, from its own valence band, and may lie outside its own gap. They're left out where no such state was obtained in it, or its lowest isn't counted. A state isn't counted if a carrier has over 30% of its weight spread on the far half of the atoms, so shallow, hydrogen-like levels are missing, and such a donor or acceptor shows as charged across the gap. Nor is one in which the host breaks down at an extreme charge, by joining its anions with more holes than the parts bring or by further atoms leaving their sites, though most that have a milder charge's shape do count, as do most pairs with v_O at +2. Such states weren't searched in full. A state's energy is its cell's less the perfect cell's, with its electrons exchanged at the valence band's top and no reservoir for its atoms. Its nearest atoms are in Å from its middle. An atom's moment is the spin in its share of the cell, which can be a neighbour's dangling bond's. A small v is a vacancy.", "notes_with_values_in_HSE06_unless_they_name_another_method": ["Some of these results are doubtful; see the notes after them."], "band_gap_eV": {"HSE06": 2.6, "PBE0": 3.3, "r2SCAN": 1.66}, "binding_energies": {"at_fixed_charge": [{"reaction": "Mg_In(0) + v_In(+2) → Mg_In–v_In(+2)", "doubt": "Undecided, since in HSE06 it would move by -1.0 eV with the rearranged states that aren't counted.", "binding_eV": {"HSE06": 1.01, "PBE0": 1.01, "r2SCAN": 0.9, "r2SCAN_in_the_large_cell": 0.91}}, {"reaction": "Mg_In(0) + v_In(+1) → Mg_In–v_In(+1)", "doubt": "Undecided, since in HSE06 it would move by -0.6 eV with the rearranged states that aren't counted.", "binding_eV": {"HSE06": 1.1, "PBE0": 1.13, "r2SCAN": 0.95, "r2SCAN_in_the_large_cell": 0.95}}, {"reaction": "Mg_In(-1) + v_In(+1) → Mg_In–v_In(0)", "doubt": "Undecided, since in HSE06 it would move by -0.3 eV with the rearranged states that aren't counted.", "binding_eV": {"HSE06": 1.15, "PBE0": 1.14, "r2SCAN": 0.93, "r2SCAN_in_the_large_cell": 0.89}}, {"reaction": "Mg_In(-1) + v_In(0) → Mg_In–v_In(-1)", "binding_eV": {"HSE06": 0.38, "PBE0": 0.39, "r2SCAN": 0.37, "r2SCAN_in_the_large_cell": 0.4}}, {"reaction": "Mg_In(-1) + v_In(-2) → Mg_In–v_In(-3)", "binding_eV": {"HSE06": -0.23, "PBE0": -0.23, "r2SCAN": -0.37, "r2SCAN_in_the_large_cell": -0.34}}, {"reaction": "Mg_In(-1) + v_In(-3) → Mg_In–v_In(-4)", "binding_eV": {"HSE06": -1.04, "PBE0": -1.04, "r2SCAN": -1.06, "r2SCAN_in_the_large_cell": -1.02}}], "by_fermi_level_in_HSE06": [{"fermi_level": "the host's own trapped hole's", "reaction": "Mg_In(+1) + v_In(+2) + e⁻ → Mg_In–v_In(+2)", "doubt": "Undecided, since in HSE06 it would move by -1.6 eV with the rearranged states that aren't counted.", "binding_eV": {"HSE06": 0.77}}, {"fermi_level": "mid-gap", "reaction": "Mg_In(-1) + v_In(0) → Mg_In–v_In(0) + e⁻", "binding_eV": {"HSE06": 0.68}}, {"fermi_level": "the conduction band's bottom", "reaction": "Mg_In(-1) + v_In(-3) → Mg_In–v_In(-4)", "binding_eV": {"HSE06": -1.04}}], "between_neutral_defects_in_HSE06": {"binding_eV": {"HSE06": 1.22}, "with_their_carriers_in_the_crystal": []}}, "stable_charges_in_HSE06": [2, 1, 0, -1, -3, -4], "charge_transition_levels": [{"transition": "(+2/+1)", "above_valence_band_eV": {"HSE06": 0.48, "PBE0": 0.83, "r2SCAN": -0.18, "r2SCAN_in_the_large_cell": -0.15}, "below_conduction_band_in_HSE06_eV": 2.13}, {"transition": "(+1/0)", "above_valence_band_eV": {"HSE06": 0.71, "PBE0": 1.12, "r2SCAN": 0.24, "r2SCAN_in_the_large_cell": 0.28}, "below_conduction_band_in_HSE06_eV": 1.9}, {"transition": "(0/-1)", "above_valence_band_eV": {"HSE06": 1.6, "PBE0": 1.97, "r2SCAN": 0.85, "r2SCAN_in_the_large_cell": 0.82}, "below_conduction_band_in_HSE06_eV": 1.01}, {"transition": "(-1/-3)", "above_valence_band_eV": {"HSE06": 2.55, "PBE0": 2.93, "r2SCAN": 1.72, "r2SCAN_in_the_large_cell": 1.72}, "below_conduction_band_in_HSE06_eV": 0.05}, {"transition": "(-3/-4)", "above_valence_band_eV": {"HSE06": 2.58, "PBE0": 2.97, "r2SCAN": 1.91, "r2SCAN_in_the_large_cell": 1.89}, "below_conduction_band_in_HSE06_eV": 0.03}], "levels_of_metastable_charges_between": [{"transition": "(-2/-3)", "above_valence_band_eV": {"HSE06": 2.4, "r2SCAN": 1.54}, "below_conduction_band_in_HSE06_eV": 0.2}], "parts_alone": {"Mg_In": {"stable_charges_in_HSE06": [1, 0, -1], "charge_transition_levels": [{"transition": "(+1/0)", "above_valence_band_eV": {"HSE06": 0.36, "PBE0": 0.74, "r2SCAN": -0.05, "r2SCAN_in_the_large_cell": -0.04}, "below_conduction_band_in_HSE06_eV": 2.25}, {"transition": "(0/-1)", "above_valence_band_eV": {"HSE06": 0.76, "PBE0": 1.14, "r2SCAN": 0.22, "r2SCAN_in_the_large_cell": 0.22}, "below_conduction_band_in_HSE06_eV": 1.84}]}, "v_In": {"stable_charges_in_HSE06": [2, 1, 0, -3], "charge_transition_levels": [{"transition": "(+2/+1)", "above_valence_band_eV": {"HSE06": 0.56, "PBE0": 0.95, "r2SCAN": -0.13, "r2SCAN_in_the_large_cell": -0.11}, "below_conduction_band_in_HSE06_eV": 2.04}, {"transition": "(+1/0)", "above_valence_band_eV": {"HSE06": 0.83, "PBE0": 1.21, "r2SCAN": 0.29, "r2SCAN_in_the_large_cell": 0.33}, "below_conduction_band_in_HSE06_eV": 1.78}, {"transition": "(0/-3)", "above_valence_band_eV": {"HSE06": 2.08, "PBE0": 2.47, "r2SCAN": 1.3, "r2SCAN_in_the_large_cell": 1.3}, "below_conduction_band_in_HSE06_eV": 0.52}], "levels_of_metastable_charges_between": [{"transition": "(0/-1)", "above_valence_band_eV": {"HSE06": 2.13, "PBE0": 2.52, "r2SCAN": 1.32, "r2SCAN_in_the_large_cell": 1.31}, "below_conduction_band_in_HSE06_eV": 0.47}, {"transition": "(-1/-2)", "above_valence_band_eV": {"HSE06": 2.35, "PBE0": 2.73, "r2SCAN": 1.36, "r2SCAN_in_the_large_cell": 1.39}, "below_conduction_band_in_HSE06_eV": 0.25}, {"transition": "(-2/-3)", "above_valence_band_eV": {"HSE06": 1.77, "PBE0": 2.16, "r2SCAN": 1.23, "r2SCAN_in_the_large_cell": 1.21}, "below_conduction_band_in_HSE06_eV": 0.83}]}}, "states": [{"method": "HSE06", "charge": 2, "stable_for_fermi_levels_eV": [0.0, 0.48], "net_spin_μB": 4, "structure": "One Mg lies on a 6-fold site of In, with 5 O at 1.99 to 2.16 Å. A 6-fold site of In is empty, 4.07 Å from the Mg. Of the host's other atoms, these have drawn together: O–O from 2.96 to 1.19 Å. Of the host's other atoms, these have drawn apart: In–O from 2.18 to 2.96 Å, In–O from 2.21 to 2.95 Å, O–In from 2.23 to 3.08 Å, O–In from 2.21 to 2.96 Å and O–In from 2.23 to 2.99 Å. Its largest moments, in μB, are 0.96 on O, 0.95 on O, 0.90 on O and 0.90 on O.", "energy_eV": {"HSE06": 9285.224}, "of_which_Kumagai_Oba_correction_eV": 0.096, "nearest_atoms": ["Mg 1.52 -0.03 -1.36", "O -0.28 -0.37 1.72", "O -0.20 0.36 0.79", "O 2.74 -0.95 -2.62", "O 0.38 1.40 -2.38", "O -0.01 -1.32 -2.10", "O 2.61 1.39 -0.20", "O 2.30 -1.37 0.14", "O -2.65 1.51 0.10", "O -2.68 -1.44 2.62", "O -2.40 -1.38 -0.43", "O -2.40 1.44 3.16"], "next_state_found": {"method": "HSE06", "higher_by_eV": {"HSE06": 0.88}, "net_spin_μB": 2, "structure": "One Mg lies on a 6-fold site of In, with 6 O at 2.05 to 2.15 Å. A 6-fold site of In is empty, 3.42 Å from the Mg. Of the host's other atoms, these have drawn together: O–O from 2.96 to 1.48 Å and O–O from 2.96 to 1.49 Å. Of the host's other atoms, these have drawn apart: O–In from 2.23 to 3.10 Å and O–In from 2.23 to 3.01 Å. Its largest moments, in μB, are 0.93 on O and 0.86 on O."}}, {"method": "HSE06", "charge": 1, "stable_for_fermi_levels_eV": [0.48, 0.71], "net_spin_μB": 3, "structure": "One Mg lies on a 6-fold site of In, with 5 O at 1.99 to 2.16 Å. A 6-fold site of In is empty, 4.07 Å from the Mg. Of the host's other atoms, these have drawn together: O–O from 2.96 to 1.19 Å. Of the host's other atoms, these have drawn apart: In–O from 2.18 to 2.94 Å, In–O from 2.21 to 3.03 Å, O–In from 2.23 to 3.06 Å, O–In from 2.21 to 2.94 Å and O–In from 2.23 to 3.01 Å. Its largest moments, in μB, are 0.97 on O, 0.94 on O and 0.90 on O.", "energy_eV": {"HSE06": 9285.702}, "of_which_Kumagai_Oba_correction_eV": -0.09, "nearest_atoms": ["Mg 1.51 -0.03 -1.36", "O -0.26 -0.36 1.77", "O -0.25 0.32 0.79", "O 2.75 -0.95 -2.62", "O 0.41 1.43 -2.38", "O 0.02 -1.30 -2.13", "O 2.62 1.39 -0.19", "O 2.31 -1.36 0.14", "O -2.68 -1.44 2.67", "O -2.65 1.58 0.09", "O -2.39 -1.42 -0.37", "O -2.40 1.46 3.18"], "next_state_found": {"method": "HSE06", "higher_by_eV": {"HSE06": 1.03}, "net_spin_μB": 1, "structure": "One Mg lies on a 6-fold site of In, with 6 O at 1.98 to 2.18 Å. A 6-fold site of In is empty, 3.35 Å from the Mg. Of the host's other atoms, these have drawn together: O–O from 2.96 to 1.48 Å and O–O from 2.96 to 1.49 Å. Of the host's other atoms, these have drawn apart: O–In from 2.23 to 3.06 Å and O–In from 2.23 to 3.00 Å. Its largest moments, in μB, are 0.86 on O."}}, {"method": "HSE06", "charge": 0, "stable_for_fermi_levels_eV": [0.71, 1.6], "net_spin_μB": 2, "structure": "One Mg lies on a 6-fold site of In, with 5 O at 1.99 to 2.16 Å. A 6-fold site of In is empty, 4.08 Å from the Mg. Of the host's other atoms, these have drawn together: O–O from 2.96 to 1.19 Å. Of the host's other atoms, these have drawn apart: In–O from 2.18 to 2.97 Å, In–O from 2.21 to 2.98 Å, O–In from 2.23 to 3.05 Å, O–In from 2.21 to 2.99 Å and O–In from 2.23 to 3.00 Å. Its largest moments, in μB, are 0.96 on O and 0.95 on O.", "energy_eV": {"HSE06": 9286.409}, "of_which_Kumagai_Oba_correction_eV": 0, "nearest_atoms": ["Mg 1.51 -0.04 -1.37", "O -0.32 -0.35 1.77", "O -0.25 0.37 0.82", "O 2.76 -0.95 -2.63", "O 0.41 1.42 -2.37", "O 0.02 -1.30 -2.13", "O 2.60 1.39 -0.18", "O 2.31 -1.36 0.14", "O -2.67 1.60 0.04", "O -2.70 -1.52 2.69", "O -2.38 1.49 3.11", "O -2.39 -1.42 -0.37"], "next_state_found": {"method": "HSE06", "higher_by_eV": {"HSE06": 0.49}, "net_spin_μB": 2, "structure": "One Mg lies on a 6-fold site of In, with 6 O at 2.04 to 2.52 Å. A 6-fold site of In is empty, 3.99 Å from the Mg. Of the host's other atoms, these have drawn together: O–O from 2.96 to 1.30 Å. Of the host's other atoms, these have drawn apart: O–In from 2.23 to 3.17 Å and O–In from 2.23 to 3.17 Å. Its largest moments, in μB, are 0.92 on O, 0.50 on O and 0.46 on O."}}, {"method": "HSE06", "charge": -1, "stable_for_fermi_levels_eV": [1.6, 2.55], "net_spin_μB": 1, "structure": "One Mg lies on a 6-fold site of In, with 6 O at 2.05 to 2.52 Å. A 6-fold site of In is empty, 3.98 Å from the Mg. Of the host's other atoms, these have drawn together: O–O from 2.96 to 1.30 Å. Of the host's other atoms, these have drawn apart: O–In from 2.23 to 3.15 Å and O–In from 2.23 to 3.17 Å. Its largest moments, in μB, are 0.52 on O and 0.45 on O.", "energy_eV": {"HSE06": 9288.005}, "of_which_Kumagai_Oba_correction_eV": 0.401, "nearest_atoms": ["Mg 1.49 -0.05 -1.31", "O 0.30 0.47 0.85", "O 0.30 -0.38 1.83", "O 2.76 -0.93 -2.67", "O 0.03 -1.30 -2.18", "O 0.42 1.43 -2.41", "O 2.42 -1.38 0.07", "O 2.69 1.39 -0.25", "O -2.70 1.61 -0.01", "O -2.72 -1.50 2.64", "O -2.41 1.53 3.08", "O -2.42 -1.43 -0.45"], "next_state_found": {"method": "HSE06", "higher_by_eV": {"HSE06": 0.27}, "net_spin_μB": 1, "structure": "One Mg lies on a 6-fold site of In, with 5 O at 1.99 to 2.20 Å. A 6-fold site of In is empty, 3.49 Å from the Mg. Of the host's other atoms, these have drawn together: O–O from 2.96 to 1.30 Å. Of the host's other atoms, these have drawn apart: In–O from 2.23 to 3.14 Å. Its largest moments, in μB, are 0.50 on O and 0.46 on O."}}, {"method": "HSE06", "charge": -2, "stable_for_fermi_levels_eV": null, "net_spin_μB": 0, "structure": "One Mg lies on a 6-fold site of In, with 6 O at 2.10 to 2.26 Å. A 6-fold site of In is empty, 3.85 Å from the Mg. Of the host's other atoms, these have drawn together: O–O from 2.96 to 1.47 Å. Of the host's other atoms, these have drawn apart: O–In from 2.23 to 3.08 Å and O–In from 2.23 to 3.09 Å.", "energy_eV": {"HSE06": 9290.71}, "of_which_Kumagai_Oba_correction_eV": 1.107}, {"method": "HSE06", "charge": -3, "stable_for_fermi_levels_eV": [2.55, 2.58], "net_spin_μB": 1, "structure": "One Mg lies on a 6-fold site of In, with 6 O at 2.07 to 2.25 Å. A 6-fold site of In is empty, 3.93 Å from the Mg. Its largest moments, in μB, are 0.90 on O.", "energy_eV": {"HSE06": 9293.109}, "of_which_Kumagai_Oba_correction_eV": 2.015, "nearest_atoms": ["Mg -1.47 0.03 -1.31", "O -0.04 -1.14 -0.39", "O 0.10 0.94 -2.34", "O -2.65 1.39 -2.44", "O -2.19 1.31 0.28", "O -2.19 -1.38 -2.81", "O -2.57 -1.47 -0.04", "O 3.02 -1.51 0.14", "O 0.32 -1.62 2.76", "O 2.63 1.55 -0.17", "O -0.14 1.44 2.48", "O 2.95 1.14 2.92"], "next_state_found": {"method": "HSE06", "higher_by_eV": {"HSE06": 0.18}, "net_spin_μB": 1, "structure": "One Mg lies on a 6-fold site of In, with 6 O at 2.08 to 2.27 Å. A 6-fold site of In is empty, 3.96 Å from the Mg. Its largest moments, in μB, are 0.94 on O."}}, {"method": "HSE06", "charge": -4, "stable_for_fermi_levels_eV": [2.58, 2.6], "net_spin_μB": 0, "structure": "One Mg lies on a 6-fold site of In, with 6 O at 1.96 to 2.29 Å. A 6-fold site of In is empty, 3.84 Å from the Mg.", "energy_eV": {"HSE06": 9295.686}, "of_which_Kumagai_Oba_correction_eV": 3.296, "nearest_atoms": ["Mg -1.43 -0.02 -1.28", "O -0.11 -1.16 -0.41", "O 0.07 1.00 -2.38", "O -2.25 -1.34 -2.85", "O -2.24 1.37 0.28", "O -2.68 1.43 -2.46", "O -2.78 -1.40 -0.05", "O 3.04 -1.46 0.11", "O -0.17 1.50 2.47", "O 0.24 -1.60 2.75", "O 2.62 1.63 -0.20", "O 2.92 1.20 2.90"], "next_state_found": {"method": "HSE06", "higher_by_eV": {"HSE06": 0.06}, "net_spin_μB": 0, "structure": "One Mg lies on a 6-fold site of In, with 6 O at 1.96 to 2.27 Å. A 6-fold site of In is empty, 3.85 Å from the Mg."}}], "search": {"charges_tried": [-6, -5, -4, -3, -2, -1, 0, 1, 2], "r2SCAN_relaxations_in_the_small_cell": 553, "r2SCAN_relaxations_in_the_main_cell": 66, "HSE06_relaxations": 50}, "host_crystal": {"lattice": "relaxed in r²SCAN", "primitive_cell_Å": ["5.0785 5.0785 5.0785", "5.0785 -5.0785 -5.0785", "-5.0785 5.0785 -5.0785"], "atoms_Å": ["In 0.0000 0.0000 0.0000", "In 0.0000 5.0785 0.0000", "In 0.0000 0.0000 -5.0785", "In 5.0785 0.0000 0.0000", "In -2.1945 5.0785 -2.5393", "In 7.2731 0.0000 -2.5393", "In 2.1945 0.0000 -2.5393", "In 2.8840 5.0785 -2.5393", "In 2.5393 2.8840 0.0000", "In 2.5393 2.1945 -5.0785", "In 7.6178 2.1945 0.0000", "In -2.5393 2.8840 -5.0785", "In 0.0000 2.5393 -7.2731", "In 5.0785 2.5393 2.1945", "In 5.0785 2.5393 -2.8840", "In 0.0000 2.5393 -2.1945", "O 0.9685 1.4232 -3.7361", "O 4.1100 3.6553 -1.3424", "O -0.9685 3.6553 -3.7361", "O 6.0471 1.4232 -1.3424", "O 0.9685 8.7339 -1.3424", "O 4.1100 -3.6553 -3.7361", "O -0.9685 6.5017 -1.3424", "O 6.0471 -1.4232 -3.7361", "O 1.3424 6.0471 -3.6553", "O 3.7361 -0.9685 -1.4232", "O 1.3424 4.1100 -1.4232", "O 3.7361 0.9685 -3.6553", "O 3.7361 6.0471 3.6553", "O 1.3424 -0.9685 -8.7339", "O 3.7361 4.1100 1.4232", "O 1.3424 0.9685 -6.5017", "O 1.4232 6.4210 0.9685", "O 3.6553 -1.3424 -6.0471", "O 3.6553 6.4210 -0.9685", "O 1.4232 -1.3424 -4.1100", "O 3.6553 3.7361 -4.1100", "O 1.4232 1.3424 -0.9685", "O 1.4232 3.7361 -6.0471", "O 3.6553 1.3424 0.9685"], "static_permittivity_in_r2SCAN_xx_yy_zz": [10.5, 10.5, 10.5], "supercells": {"small": {"atoms": 80, "nearest_image_Å": 10.2}, "main": {"atoms": 160, "nearest_image_Å": 14.4, "matrix": [[-1, 1, 0], [-1, -1, -2], [-1, -2, -1]], "k_point": [-0.02, 0.52, -0.25]}, "large": {"atoms": 320, "nearest_image_Å": 17.6}}}, "notes_on_the_results": {"notes_with_values_in_HSE06_unless_they_name_another_method": ["Mg_In–v_In(+2) is metastable: in HSE06 the same atoms are 0.27 eV lower as another defect, which isn't counted and wasn't itself searched. There: One O lies 0.89 Å from a 6-fold site of In, with 2 O at 1.40 to 1.43 Å. One O lies between the sites, with 2 O at 1.40 to 1.42 Å. One Mg lies on a 6-fold site of In, with 5 O at 1.98 to 2.24 Å. A 4-fold site of O is empty, 1.91 Å from the O, 1.28 Å from the O and 4.34 Å from the Mg. A 4-fold site of O is empty, 1.86 Å from the O, 3.04 Å from the O and 2.43 Å from the Mg. The two empty sites are 2.81 Å apart.", "Mg_In–v_In(+2) has more bonds between the host's anions than at -4, so its further holes may be held by the rearranged host as much as by the defect.", "Mg_In–v_In(+1) has more bonds between the host's anions than at -4, so its further holes may be held by the rearranged host as much as by the defect.", "Mg_In–v_In(-4) has a charge correction of 3.3 eV, so its energy is less sure.", "Mg_In–v_In(+1) has a state in which atoms of the host have joined or left their sites to take the further holes, which isn't counted. It would lie under the less positive charges for a Fermi level below 0.92 eV. The state that is given lies 0.21 eV above it.", "Mg_In(+1) has a state in which atoms of the host have joined or left their sites to take the further holes, which isn't counted. It would lie under the less positive charges for a Fermi level below 1.19 eV. The state that is given lies 1.26 eV above it.", "Mg_In(+2) has a state in which atoms of the host have joined or left their sites to take the further holes, which isn't counted. It would lie under the less positive charges for a Fermi level below 0.95 eV.", "v_In(+2) is metastable: in r²SCAN the same atoms are 0.21 eV lower as another defect, which isn't counted and wasn't itself searched. There: One O lies 0.93 Å from a 6-fold site of In, with 2 O at 1.32 to 1.39 Å. A 4-fold site of O is empty, 2.07 Å from the O. Of the host's other atoms, these have drawn apart: In–O from 2.21 to 2.97 Å. Its largest moments, in μB, are 0.36 on O, 0.30 on O and 0.17 on O.", "v_In(+2) has another spin within 0.1 eV, so its spin is undecided.", "v_In(+2) has more bonds between the host's anions than at -3, so its further holes may be held by the rearranged host as much as by the defect.", "v_In(+1) has more bonds between the host's anions than at -3, so its further holes may be held by the rearranged host as much as by the defect.", "v_In(+1) has a state in which atoms of the host have joined or left their sites to take the further holes, which isn't counted. It would lie under the less positive charges for a Fermi level below 1.14 eV. The state that is given lies 0.32 eV above it.", "v_In(+2) has a state in which atoms of the host have joined or left their sites to take the further holes, which isn't counted. It would lie under the less positive charges for a Fermi level below 0.83 eV. The state that is given lies 0.27 eV above it.", "In HSE06 the host traps a hole by itself, 0.11 eV from the band's edge, so a further one that a defect holds no more than 0.05 eV deeper isn't counted."]}, "run_times": ["search of many r²SCAN relaxations, four at a time, in the small cell, 13 runs (79 to 80 atoms): 431 to 3,210 s each on 16 vCPUs (AMD EPYC, Intel Xeon).", "r²SCAN relaxation, in the main cell, 67 runs: 64 to 637 s each on 8 vCPUs (AMD EPYC, Intel Xeon).", "HSE06 band edges, in the primitive cell (40 atoms): 15 s on 32 vCPUs (AMD EPYC).", "r²SCAN band edges, in the primitive cell, 2 runs (40 atoms): 7 to 12 s each on 32 vCPUs (AMD EPYC).", "HSE06 relaxation, in the main cell, 51 runs: 6 to 47 s each on one H100.", "r²SCAN relaxation, in the large cell: 54 s on 32 vCPUs (AMD EPYC).", "r²SCAN relaxation, in the large cell, 6 runs: 6 to 15 s each on one H100.", "PBE0 relaxation, in the main cell, 7 runs: 6 to 18 s each on one H100.", "PBE0 band edges, in the primitive cell (40 atoms): 12 s on 32 vCPUs (AMD EPYC)."]}